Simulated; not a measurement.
{"formula": "CrMn2Ir", "space_group": "P4/mmm", "property": "magnetic moments under pressure", "method": {"name": "r²SCAN, from cells of slightly less and more volume with the shape and atoms relaxed, at 0 K", "program": "dft", "known_error": "In our tests of r²SCAN on three strongly magnetic metals, the net moment's fall with pressure was within 12% of the measured one in two of them, but three times too small in YFe₂, and in 29 crystals whose d ln m/d ln V was 1 or more, another meta-GGA found no magnetic order in half, and typically differed by a factor of two in the rest."}, "notes": ["r²SCAN can give V, Cr or Mn moments that are too large, or that the real metal lacks, and may then make it far too soft. In one test, on ten metals in which a third or more of the atoms were of those elements and had at least 1 μB, three bulk moduli were 24 to 43% below the measured ones, and the rest within 18%.", "The values leave out spin–orbit coupling.", "The remaining notes are on the crystal's structure and ground state.", "r²SCAN puts the magnetic metals Cr, Fe and Co too low in energy beside many of their compounds, so one that has been made can seem unstable, most of all where that element is among its competing phases.", "r²SCAN can give a metal moments that are too large, or that the real one lacks, and can choose the wrong order.", "r²SCAN's large moments on Mn made several metals' volumes over 5% too large in our tests."], "caution": "The crystal's structure or ground state is in some doubt; see the notes after the results.", "structure": {"cell": {"a": 4.133, "c": 3.282}, "sites": [["Cr", "1a", 0, 0, 0], ["Mn", "2e", 0, 0.5, 0.5], ["Ir", "1c", 0.5, 0.5, 0]], "relaxed_in": "r²SCAN", "starting_structure": "a calculated one from the Alexandria database"}, "values": {"log_moment_slope_with_log_volume": 0.66, "hydrostatic_bulk_modulus_GPa": 154}, "ground_state": {"method": "r²SCAN", "program": "dft", "energy_above_hull_meV_per_atom": 7, "magnetic_order": "ferrimagnetic"}, "notes_on_the_results": {"notes": ["With 2% less and more volume (steps of 0.02 in ln V), and the shape and atoms relaxed, in the same magnetic order, the pressure changes by +3.22 and −2.94 GPa, which is a bulk modulus of 154 GPa. Each 1% of volume changes a by 0.34% and c by 0.31%.", "The integral of the spin density's size, which is 2.92 μB per atom, changes by −1.34% when squeezed and by +1.29% when stretched, so d ln m/d ln V is 0.66. The net moment changes by −0.003 and +0.002 μB per formula unit.", "The remaining notes are on the crystal's structure and ground state.", "The crystal's relaxation moved far from the starting structure.", "The crystal lies 7 meV per atom above another structure of this formula, one built by analogy with a form of CrMn₂Co, in space group Fm-3m."]}, "run_times": {"this_property": ["r²SCAN relaxation in a fixed cell, 7 runs (4 atoms, 3,584 k-points, spin-polarised, 1 step): 9 to 17 s each on 16 vCPUs, summing to 88 s."]}}